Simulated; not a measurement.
{"formula": "MgP4", "space_group": "P2_1/c", "property": "point defect", "of": {"defect": "Mg vacancy"}, "method": {"name": "r²SCAN supercell at one k-point, searched from several starting structures in PBEsol, corrected for its size, and set against HSE06's band edges", "program": "VASP 6.6.1, with our DFT code for the band edges and the permittivity, and pydefect 0.10.1 for the correction"}, "notes": ["Charges from +2 to −2 were calculated, in a supercell of 50 atoms whose images lie 9.8 Å apart. There, at one mean-value k-point, away from Γ, VASP relaxed eleven defect structures with PBEsol, and then, with r²SCAN, the best at each charge that the defect held. A relaxation stops, often at its first step in the second functional, once it is predicted to gain under 4 meV more in the first or 8 meV in the second, and that gain is counted. One that runs out of steps may have up to 50 meV left. The size correction (after Kumagai and Oba) uses a static permittivity of 10.6 to 13.1 by axis.", "Two or more of the vacancy's holes can bond the anions around it in many ways, and the search began from few of those. In our tests on cations' vacancies a wider one lowered some states by over 1 eV, and changed the stable charges of 25 of 38, mostly by adding a positive one low in the gap. So at the charges that hold that many holes the energy may be too high, and a stable charge or a level may be missing or wrong."], "values": {"host_band_gap_eV": 1.2, "stable_charges": [0, -1, -2], "further_charges_may_be_stable": true, "transition_levels": [{"charges": "0/-1", "above_valence_band_eV": 0.04, "below_conduction_band_eV": 1.16, "kind": "shallow acceptor"}, {"charges": "-1/-2", "above_valence_band_eV": 0.16, "below_conduction_band_eV": 1.04, "kind": "shallow acceptor"}], "formation_energy_with_fermi_level_at_valence_band_top_eV": {"0": 3.09, "-1": 3.13, "-2": 3.29}, "formation_energy_with_fermi_level_in_mid_gap_eV": 2.08, "growth_for_these_energies": {"favours_the_defect": "most", "chemical_potentials_from_elements_at_0_K_eV": {"Mg": -2.0}, "in_equilibrium_with": ["elemental P"]}, "opposite_growth": {"chemical_potentials_from_elements_at_0_K_eV": {"Mg": -1.25}, "in_equilibrium_with": ["solid Mg₃P₂ from the Materials Project"], "adds_to_formation_energy_eV": 0.75}}, "structure": {"cell": {"a": 5.176, "b": 5.104, "c": 7.56, "beta": 98.76}, "sites": [["Mg", "2a", 0, 0, 0], ["P", "4e", 0.2536, 0.206, 0.7536], ["P", "4e", 0.3975, 0.6086, 0.0994]], "relaxed_in": "r²SCAN", "starting_structure": "a measured one from the Crystallography Open Database"}, "ground_state": {"method": "r²SCAN", "program": "our DFT code", "energy_above_hull_meV_per_atom": 0, "magnetic_order": "none"}, "notes_on_the_results": {"notes": ["Aligned by the mean electrostatic potential, HSE06's valence-band top lies 0.30 eV below r²SCAN's, and its conduction-band bottom 0.13 eV above r²SCAN's, whose gap is 0.78 eV with the supercell's settings. Unless it is said below, a deep level stays put while those edges move, so its depth changes by that edge's shift.", "The level (0/−1) is shallow: no deeper state of its hole was found by a search that began in PBEsol, and a hydrogen-like model with a calculated band mass of 0.43 free-electron masses binds it by roughly 0.04 eV. The level (−1/−2) is shallow: no deeper state of its hole was found by a search that began in PBEsol, and a hydrogen-like model with a calculated band mass of 0.43 free-electron masses binds it by roughly 0.16 eV.", "At a charge of −2, its 6 nearest P (at first 2.62 to 2.88 Å away) move about 0.05 Å inwards.", "The remaining notes are on the crystal's structure and ground state.", "At its size, the gap in r²SCAN is typically 20 to 40% too narrow, by our tests, and can be under half the real one."], "on_the_method": {"known_error": "This sort of defect wasn't checked systematically, but donors' levels deeper than 0.1 eV were 0.4 eV from measured ones on average, and anion vacancies' 0.6 eV; formation energies were 0.5 eV off for Schottky and Frenkel pairs, nearly all in halides, and a like calculation of neutral oxygen vacancies was 0.8 eV off."}}, "run_times": {"this_property": ["Our DFT code, r²SCAN single point (10 atoms, 48 k-points): 5 s on 4 vCPUs (Intel Xeon 6975P-C).", "Our DFT code, HSE06 single point with band energies (10 atoms, 90 k-points, bands at 1 k-point): 37 s on 16 vCPUs (Intel Xeon).", "Our DFT code, r²SCAN single point with band energies (10 atoms, 96 k-points, bands at 4 k-points): 9 s on 4 vCPUs (Intel Xeon).", "Our DFT code, r²SCAN DFPT Γ-point phonons, permittivity and Born charges with their ground state (10 atoms, 120 k-points, further k-points of its own for the field's response): 48 s on 16 vCPUs (AMD EPYC).", "pydefect, finite-size charge corrections, 9 runs: 1 to 2 s each on 4 vCPUs (AMD EPYC), summing to 17 s.", "Its runs, timed or not, include those on the perfect crystal, and any on an element, but not those behind its hull of competing phases."]}}